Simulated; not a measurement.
{"material": "amorphous SiO₂/largely crystalline HfO₂ with an oxide layer of 50% Rb and 50% Ta", "family": "dipole layers between amorphous silica and largely crystalline hafnia", "design": {"dopant": "Rb", "codopant": "Ta", "share": 50}, "added_cations_1e14_per_cm2": {"Rb": 3.63, "Ta": 3.63}, "method": "Learned potentials made this structure. NEP89 quenched the two films, and PET-MAD relaxed them, and then, with every mass set to 25 u, melted the middle of the stack at 5000 K, held it at 3200 K for 4.5 ps, cooled it to 1400 K in 9 ps and then to 100 K, and relaxed it. r²SCAN at 500 eV (PAW, Γ point, dipole correction) then relaxed it for up to 12 steps, towards 0.12 eV/Å. Atoms tagged 0 stayed where the potentials put them, and those tagged 2 moved as one body. The undoped stacks' and crystalline oxides' values were calculated beforehand in the DFT code, with the same PAW files. A threshold shift is the vacuum step of a blank, which is the same stack with a layer of HfO₂, less this stack's.", "check_against_measurements": "This method missed its check: for six elements, differences between mean shifts were 0.32 V off, where 0.25 was allowed and predicting no change gives 0.44. That supports a large change's direction, and not its size. The other quantities are unchecked. No measured shift was compared for Rb.", "limits": "There is no silicon channel, gate metal or fixed charge, and the layer was put at the interface by hand. The potentials have no explicit long-range electrostatics. PET-MAD's energies favour large dipoles more than r²SCAN's do, so it probably exaggerates differences between layers. The slab's free faces can set its gap. The melt's height is fixed by an assumed volume for each oxide, which the added thickness mostly repeats.", "note": "This is one small glass. Its step scatters from glass to glass by 0.6 to 1.2 V, depending on the layer, so only the mean of many is a prediction. A state's shares are as the DFT code divides it among the atoms, and another division would give other shares.", "zero_of_the_shifts": "The blank only adds HfO₂ to HfO₂, which should shift nothing, yet its vacuum step lies 0.26 ± 0.05 V from that of the stack with no layer, for an unknown cause. So the zero of these shifts is unsure by about that much, and those from the blank were mostly more negative than the measured ones.", "threshold_shift_of_all_cells_V": {"mean": -1.18, "standard_error": 0.084, "cells": 128, "mean_from_the_stack_with_no_layer": -0.916}, "r2SCAN": {"vacuum_step_hafnia_less_silica_eV": 0.592, "slab_gap_eV": 3.21, "highest_filled_state_shares": {"O": 0.93, "Si": 0.0, "Hf": 0.05, "Ta": 0.0, "Rb": 0.01}, "lowest_empty_state_shares": {"O": 0.69, "Si": 0.23, "Hf": 0.0, "Ta": 0.0, "Rb": 0.07}, "threshold_shift_V": -2.007, "largest_force_left_eV_per_angstrom": 0.063, "dopants": {"Rb": {"effective_coordination_number": 4.51, "oxygen_bond_angstrom": 2.844, "share_of_its_oxygens_on_Si": 0.52, "share_of_its_oxygens_on_Hf": 0.38}, "Ta": {"effective_coordination_number": 5.22, "oxygen_bond_angstrom": 1.946, "share_of_its_oxygens_on_Si": 0.11, "share_of_its_oxygens_on_Hf": 0.72}}, "Si_O_Si_bridges": 47, "oxygens_on_one_Si": 3, "O_O_bonds": 0}, "structure_from_the_learned_potentials": {"cell_angstrom": [10.5, 10.5, 30.0], "elements": "O O O O O Si Si O Si Si Si O Si Si O O O Si O Si Si O O Si Si Si O O O O O Si O O O O O O O O Si O O O Si O O O O O O O O Si O O O Si Si O Si Si Si O Si O Si O O O O O Hf O O O Hf O Hf O O O O O O O Hf O O O Hf Hf O O O O Hf O O O O O O Hf Hf O Hf O Hf O O Hf O O Hf Hf O O Hf O Hf O Hf O Hf O Hf O O Hf O Hf O O Hf O O O O O O O Hf Hf Ta Ta Rb O Rb O O O O Rb O Rb Ta O O O O O O Ta", "tags": "10101100000011110010110100110001001100111010000101011100101101001011011021122222121211221221222121211111111222211122211221121112221212122121121111111111111111111111", "positions_angstrom": [[9.861, 7.504, 10.912], [6.463, 9.793, 5.465], [8.449, 5.966, 12.447], [7.145, 3.904, 5.846], [5.835, 5.31, 12.582], [9.249, 0.812, 9.175], [5.062, 9.721, 6.303], [4.737, 3.018, 6.389], [2.286, 0.317, 6.383], [1.471, 7.931, 7.652], [6.609, 5.971, 8.738], [3.157, 4.156, 8.119], [2.27, 6.053, 11.943], [9.783, 5.991, 11.502], [1.192, 8.175, 9.226], [3.259, 5.493, 13.105], [5.326, 6.929, 8.364], [5.747, 4.28, 6.581], [4.321, 8.592, 10.996], [3.699, 2.698, 7.579], [0.221, 8.796, 10.368], [4.928, 4.02, 14.573], [3.79, 0.089, 5.747], [4.754, 5.445, 13.855], [8.681, 3.822, 6.414], [6.807, 9.943, 8.733], [9.635, 9.93, 9.908], [3.033, 10.497, 10.14], [4.597, 8.189, 6.194], [6.177, 4.528, 8.132], [0.676, 4.201, 8.758], [3.536, 1.511, 10.104], [8.748, 3.639, 8.034], [8.982, 10.395, 5.526], [0.669, 5.64, 12.295], [6.829, 5.925, 10.324], [1.889, 9.407, 7.095], [8.011, 6.479, 8.018], [9.645, 2.204, 9.957], [7.601, 0.839, 9.109], [2.172, 4.122, 9.423], [4.516, 2.015, 8.798], [4.748, 1.398, 14.117], [9.978, 0.842, 7.742], [9.97, 1.032, 6.126], [5.452, 10.163, 7.842], [8.366, 7.775, 5.703], [2.348, 2.652, 10.115], [2.732, 6.909, 7.4], [1.125, 9.589, 11.425], [0.962, 0.732, 5.519], [3.275, 10.139, 12.769], [4.399, 1.736, 11.489], [2.802, 9.256, 11.421], [9.45, 2.54, 5.767], [2.49, 1.681, 7.256], [6.629, 7.819, 12.229], [7.912, 9.303, 6.044], [5.799, 8.944, 11.403], [6.684, 9.1, 10.062], [9.066, 6.73, 6.758], [6.928, 6.266, 11.923], [4.341, 6.862, 7.054], [4.889, 5.607, 6.149], [4.537, 0.658, 12.737], [9.337, 5.275, 6.076], [9.755, 3.705, 9.3], [5.897, 10.293, 12.323], [0.046, 7.358, 7.088], [2.5, 5.284, 10.497], [9.399, 4.793, 10.445], [7.828, 9.237, 7.678], [9.453, 9.307, 22.995], [3.618, 1.168, 18.753], [1.329, 2.056, 20.618], [0.066, 0.557, 22.715], [6.784, 7.556, 24.086], [5.633, 2.306, 24.525], [4.194, 2.305, 23.005], [2.825, 9.298, 24.467], [1.52, 5.666, 20.68], [0.381, 5.807, 24.531], [9.367, 2.495, 17.256], [5.634, 5.81, 24.525], [0.819, 0.488, 18.662], [9.57, 7.558, 18.953], [6.785, 4.057, 24.091], [2.824, 5.801, 24.479], [5.328, 9.267, 17.231], [0.066, 4.055, 22.718], [9.45, 2.307, 22.998], [2.344, 7.579, 20.398], [2.788, 0.555, 22.52], [5.314, 4.055, 22.709], [2.825, 2.297, 24.484], [4.116, 6.843, 20.072], [9.452, 5.807, 22.994], [6.418, 2.328, 20.699], [0.381, 2.304, 24.535], [3.939, 2.38, 20.865], [8.594, 0.012, 18.641], [9.013, 9.374, 20.889], [1.137, 9.262, 20.711], [7.082, 10.186, 17.149], [10.428, 5.656, 19.1], [6.864, 0.861, 15.624], [10.201, 9.405, 19.297], [5.315, 7.553, 22.7], [4.196, 5.803, 23.004], [2.791, 7.543, 22.519], [8.072, 2.31, 24.463], [7.783, 7.45, 20.312], [7.657, 8.647, 16.035], [4.472, 6.88, 17.492], [1.533, 7.552, 24.104], [1.532, 4.052, 24.111], [8.041, 4.057, 22.506], [6.778, 7.663, 18.563], [4.917, 8.525, 19.194], [8.041, 0.561, 22.506], [6.782, 0.557, 24.088], [9.251, 5.881, 20.868], [2.525, 0.314, 20.219], [8.072, 9.307, 24.456], [2.344, 3.736, 20.467], [3.928, 9.413, 20.944], [7.507, 0.481, 20.43], [2.789, 4.044, 22.527], [0.382, 9.304, 24.532], [4.198, 9.303, 22.997], [6.198, 0.778, 18.802], [1.534, 0.553, 24.106], [2.887, 8.991, 18.863], [0.069, 7.557, 22.71], [7.51, 4.085, 20.485], [5.634, 9.307, 24.518], [8.073, 5.81, 24.458], [9.072, 2.008, 20.66], [8.043, 7.554, 22.503], [6.501, 9.171, 20.523], [6.671, 3.627, 18.558], [5.312, 0.557, 22.703], [10.298, 2.245, 19.02], [6.222, 7.285, 16.473], [3.197, 5.6, 17.862], [5.8, 2.502, 15.413], [8.418, 9.698, 13.669], [3.818, 4.109, 19.013], [0.609, 4.147, 15.021], [9.019, 4.108, 19.176], [1.066, 3.865, 18.823], [2.358, 7.629, 11.842], [4.957, 2.469, 17.009], [6.682, 3.015, 10.71], [1.688, 6.647, 18.41], [2.94, 10.362, 16.391], [5.076, 2.353, 19.118], [9.727, 5.262, 17.151], [7.466, 3.372, 15.575], [7.164, 5.635, 16.718], [5.195, 6.704, 14.742], [6.659, 5.811, 20.617], [2.77, 4.934, 16.298], [8.207, 4.118, 17.249]]}, "structure_after_r2SCAN": {"cell_angstrom": [10.5, 10.5, 30.0], "elements": "O O O O O Si Si O Si Si Si O Si Si O O O Si O Si Si O O Si Si Si O O O O O Si O O O O O O O O Si O O O Si O O O O O O O O Si O O O Si Si O Si Si Si O Si O Si O O O O O Hf O O O Hf O Hf O O O O O O O Hf O O O Hf Hf O O O O Hf O O O O O O Hf Hf O Hf O Hf O O Hf O O Hf Hf O O Hf O Hf O Hf O Hf O Hf O O Hf O Hf O O Hf O O O O O O O Hf Hf Ta Ta Rb O Rb O O O O Rb O Rb Ta O O O O O O Ta", "tags": "10101100000011110010110100110001001100111010000101011100101101001011011021122222121211221221222121211111111222211122211221121112221212122121121111111111111111111111", "positions_angstrom": [[9.788, 7.481, 10.855], [6.463, 9.793, 5.465], [8.39, 5.963, 12.432], [7.145, 3.904, 5.846], [5.794, 5.211, 12.585], [9.239, 0.812, 9.171], [5.062, 9.721, 6.303], [4.737, 3.018, 6.389], [2.286, 0.317, 6.383], [1.471, 7.931, 7.652], [6.609, 5.971, 8.738], [3.157, 4.156, 8.119], [2.214, 6.037, 11.918], [9.722, 5.985, 11.488], [1.167, 8.165, 9.216], [3.192, 5.442, 13.046], [5.326, 6.929, 8.364], [5.747, 4.28, 6.581], [4.264, 8.608, 10.883], [3.699, 2.698, 7.579], [0.16, 8.769, 10.342], [4.726, 3.917, 14.55], [3.79, 0.089, 5.747], [4.657, 5.342, 13.834], [8.681, 3.822, 6.414], [6.807, 9.943, 8.733], [9.594, 9.91, 9.869], [2.93, 10.491, 10.062], [4.597, 8.189, 6.194], [6.177, 4.528, 8.132], [0.676, 4.201, 8.758], [3.5, 1.482, 10.071], [8.748, 3.639, 8.034], [8.982, 10.395, 5.526], [0.612, 5.647, 12.258], [6.799, 5.89, 10.322], [1.889, 9.407, 7.095], [8.011, 6.479, 8.018], [9.648, 2.195, 9.956], [7.593, 0.85, 9.088], [2.168, 4.117, 9.416], [4.516, 2.015, 8.798], [4.499, 1.342, 14.074], [9.978, 0.842, 7.742], [9.97, 1.032, 6.126], [5.452, 10.163, 7.842], [8.366, 7.775, 5.703], [2.339, 2.647, 10.096], [2.732, 6.909, 7.4], [1.062, 9.553, 11.394], [0.962, 0.732, 5.519], [3.18, 10.08, 12.697], [4.366, 1.662, 11.445], [2.734, 9.222, 11.351], [9.45, 2.54, 5.767], [2.49, 1.681, 7.256], [6.506, 7.76, 12.203], [7.912, 9.303, 6.044], [5.728, 8.915, 11.376], [6.665, 9.115, 10.068], [9.066, 6.73, 6.758], [6.849, 6.211, 11.933], [4.341, 6.862, 7.054], [4.889, 5.607, 6.149], [4.434, 0.591, 12.707], [9.337, 5.275, 6.076], [9.755, 3.698, 9.301], [5.809, 10.233, 12.34], [0.046, 7.358, 7.088], [2.464, 5.293, 10.463], [9.357, 4.774, 10.436], [7.828, 9.237, 7.678], [8.985, 8.983, 23.009], [3.156, 0.963, 18.709], [0.876, 1.753, 20.628], [-0.402, 0.233, 22.73], [6.316, 7.232, 24.1], [5.165, 1.983, 24.54], [3.726, 1.981, 23.02], [2.357, 8.974, 24.482], [1.144, 5.377, 20.678], [-0.087, 5.483, 24.545], [9.027, 2.215, 17.232], [5.166, 5.486, 24.54], [0.389, 0.185, 18.668], [9.156, 7.255, 18.989], [6.317, 3.734, 24.105], [2.356, 5.478, 24.493], [4.997, 9.033, 17.209], [-0.402, 3.731, 22.733], [8.982, 1.983, 23.012], [1.956, 7.335, 20.403], [2.32, 0.231, 22.534], [4.846, 3.731, 22.724], [2.357, 1.973, 24.498], [3.702, 6.569, 19.95], [8.984, 5.483, 23.008], [5.956, 2.054, 20.71], [-0.087, 1.98, 24.549], [3.475, 2.025, 20.867], [8.172, -0.193, 18.686], [8.571, 9.077, 20.898], [0.709, 8.965, 20.676], [6.698, 10.031, 17.174], [10.068, 5.378, 19.138], [6.502, 0.673, 15.618], [9.746, 9.113, 19.31], [4.847, 7.229, 22.714], [3.728, 5.479, 23.019], [2.323, 7.219, 22.534], [7.604, 1.987, 24.477], [7.359, 7.129, 20.349], [7.389, 8.468, 16.166], [4.114, 6.692, 17.422], [1.065, 7.228, 24.119], [1.064, 3.728, 24.125], [7.573, 3.733, 22.52], [6.375, 7.375, 18.606], [4.526, 8.299, 19.177], [7.573, 0.237, 22.52], [6.314, 0.234, 24.103], [8.822, 5.558, 20.882], [2.094, 0.043, 20.196], [7.604, 8.984, 24.47], [1.923, 3.424, 20.476], [3.452, 9.072, 20.947], [7.049, 0.193, 20.471], [2.321, 3.721, 22.541], [-0.086, 8.981, 24.547], [3.73, 8.979, 23.011], [5.718, 0.46, 18.845], [1.066, 0.229, 24.121], [2.514, 8.78, 18.83], [-0.399, 7.234, 22.725], [7.125, 3.775, 20.487], [5.166, 8.983, 24.533], [7.605, 5.487, 24.472], [8.606, 1.749, 20.689], [7.575, 7.231, 22.518], [6.061, 8.882, 20.552], [6.346, 3.284, 18.555], [4.844, 0.233, 22.718], [9.875, 1.947, 19.054], [5.948, 7.072, 16.545], [2.897, 5.41, 17.958], [5.504, 2.36, 15.443], [8.226, 9.535, 13.898], [3.468, 3.864, 19.089], [0.367, 3.849, 15.181], [8.657, 3.828, 19.177], [0.665, 3.555, 18.844], [2.328, 7.607, 11.792], [4.596, 2.272, 17.009], [6.667, 2.973, 10.821], [1.314, 6.406, 18.431], [2.598, 10.099, 16.397], [4.646, 2.087, 19.129], [9.389, 5.007, 17.171], [7.196, 3.162, 15.538], [6.791, 5.355, 16.767], [5.058, 6.616, 14.699], [6.24, 5.487, 20.608], [2.481, 4.668, 16.419], [7.884, 3.858, 17.267]]}, "run_times": ["melt and quench of 2 cells with the learned potential PET-MAD, 64 runs (164 atoms): 2,657 to 6,683 s each on 4 vCPUs (AMD EPYC, Intel Xeon).", "r²SCAN relaxation, 128 runs (164 atoms): 102 to 1,099 s each on 16 vCPUs (AMD EPYC, Intel Xeon).", "HSE06 single point, 4 runs (164 atoms): 450 to 1,037 s each on 16 vCPUs (AMD EPYC, Intel Xeon)."]}